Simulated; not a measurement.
{"formula": "ZrS", "space_group": "P6_3/mmc", "property": "relaxed structure and formation energy", "method": {"name": "r²SCAN", "program": "dft", "known_error": "On compounds other than oxides and halides in our tests, it missed measured formation enthalpies by 0.06 eV per atom and volumes by 1.6% on average. Its competing phases and elements may have used any of our builds. Put on one zero, their energies agreed within 0.13 meV per atom in nine of ten, but about one magnetic run in fifty ended in another state."}, "notes": ["A learned potential took the relaxation's first steps, and DFT finished it. No distortion of lower symmetry was looked for, except any that an order of spins or orbitals brings, so the crystal may be unstable against one.", "The hull is built from a list of measured and predicted phases of these elements, in the same method. Most of those were relaxed by a learned potential and then loosely by DFT, which in a few left the potential's cell as it was.", "In our tests the cohesive energies of 22 transition metals missed by 0.4 eV per atom on average, and a compound carries its elements' errors in proportion.", "The states at the Fermi level are averaged over about 0.1 eV.", "The formation energy is relative to ω-Zr (lower in r²SCAN than its usual form) and orthorhombic S₈."], "values": {"formation_energy_eV_per_atom": -1.755, "energy_above_hull_meV_per_atom": 104, "cohesive_energy_eV_per_atom": 6.08, "band_gap_eV": 0.0, "states_at_fermi_level_per_eV_per_atom": 0.42, "unenhanced_sommerfeld_coefficient_mJ_per_K2_per_mol_of_atoms": 0.99, "density_g_per_cm3": 5.78, "volume_Å3_per_atom": 17.72, "magnetic_order": "none", "dimensions_of_bonding": 3, "is_polar": false, "nearest_neighbours_Å": {"Zr–S": 2.64}, "neighbours": {"Zr": "6 S at 2.64 Å and 8 Zr (6 at 3.40 and 2 at 3.53 Å) [ZrS₆ octahedron, angles 80 to 100°]", "S": "6 Zr at 2.64 Å"}, "lowest_mixture_of_other_formulas": [{"formula": "Zr5S6", "space_group": "P-3m1", "share_of_atoms": 0.786, "formation_energy_eV_per_atom": -1.776, "structure_is_by_analogy": true}, {"formula": "Zr2S", "space_group": "Pnnm", "share_of_atoms": 0.214, "formation_energy_eV_per_atom": -1.25, "structure_is_from": "the Materials Project"}], "energy_above_that_mixture_meV_per_atom": -92}, "measured": ["Measured on ZrS (NaCl type, Fm-3m): band gap 0 eV (a metal, no gap).", "Measured on ZrS (P4/nmm): volume 19.88 Å³/atom (diffraction)."], "structure": {"cell": {"a": 3.403, "c": 7.069}, "sites": [["Zr", "2a", 0, 0, 0], ["S", "2c", "1/3", "2/3", 0.25]], "relaxed_in": "r²SCAN", "before_relaxation": {"source": "a calculated one from the Alexandria database", "space_group": "P6_3/mmc", "cell": {"a": 3.406, "c": 7.108}, "sites": [["Zr", "2a", 0, 0, 0], ["S", "2c", "1/3", "2/3", 0.25]]}}, "notes_on_the_results": {"notes": ["Through its 6 S, Zr shares faces with 2 Zr, edges with 6 Zr, and corners with 12 Zr (Zr–S–Zr 136°).", "The crystal lies 104 meV per atom above another structure of this formula, one built by analogy with a form of HfS, in space group P-6m2. That structure has a formation energy of −1.859 eV per atom and 17.9 Å³ per atom, and is listed with 2 atoms in its primitive cell. On its own mesh of k-points, that structure's gap is zero in r²SCAN.", "The relaxed crystal is itself among the listed phases, one built by analogy with a form of ZrTe.", "No lower state came from starting with parallel spins."]}, "run_times": {"relaxation_and_ground_state": ["The learned potential PET-MAD, first guess at the structure, which DFT may not use (4 atoms): 16 s on 4 vCPUs (AMD EPYC).", "r²SCAN single point, 4 runs (4 atoms): from 4 s (500 k-points, light settings) to 6 s (500 k-points, spin-polarised, light settings) on 4 vCPUs (AMD EPYC), summing to 22 s.", "r²SCAN relaxation (4 atoms, 726 k-points, 5 steps): 7 s on 4 vCPUs (AMD EPYC).", "r²SCAN relaxation (4 atoms, 4,000 k-points, 5 steps): 9 s on 16 vCPUs (AMD EPYC).", "r²SCAN single point with band energies (4 atoms, 864 k-points, bands at 260 k-points): 10 s on 4 vCPUs (AMD EPYC).", "Together these used 6.1 vCPU-minutes."]}}